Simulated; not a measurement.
{"formula": "MgCdSi2P4", "space_group": "I-4", "property": "second-order optical susceptibility", "method": {"name": "r²SCAN perturbation theory to third order, for the electrons at low frequency with the ions held", "program": "The DFT code, with our own scripts for the figures over directions", "known_error": "In our tests on 17 crystals with gaps over 1.5 eV in r²SCAN, a main entry was typically 15% from the one measured with infrared light and at worst 3 times it, in NaNO₂, and small entries were far rougher."}, "notes": ["The response has local fields but no excitons, and keeps r²SCAN's own gap, which is about 1.7 eV on its k-mesh, though a mesh can miss the band edges.", "d is half of χ⁽²⁾, in Voigt's notation with x, y and z along a, b and c. Symmetry, and Kleinman's at low frequency, gives the entries that aren't listed, and all change sign in the inverted crystal.", "A powder's d is Kurtz and Perry's root mean square over orientations, which ignores phase matching. The largest d is a size, without its sign.", "Miller's ratio is the powder's d over the cube of the mean linear susceptibility.", "The remaining notes are on the crystal's structure and ground state.", "The gap in r²SCAN is typically 20 to 30% too narrow, by our tests."], "caution": "Some of these results are doubtful; see the notes after them.", "structure": {"cell": {"a": 5.703, "c": 10.351}, "sites": [["Mg", "2a", 0, 0, 0], ["Cd", "2c", 0, 0.5, 0.25], ["Si", "2b", 0, 0, 0.5], ["Si", "2d", 0, 0.5, 0.75], ["P", "8g", 0.2057, 0.253, 0.6232]], "relaxed_in": "r²SCAN", "starting_structure": "a calculated one from the Open Quantum Materials Database"}, "values": {"powder_d_pm_per_V": 46.9, "largest_d_with_pump_and_harmonic_polarised_alike_pm_per_V": 64.1, "light_polarised_for_that_d": "at θ = 55° from z and φ = 43° from x", "d_pm_per_V": {"d14": 55.4, "d31": 4.0}, "refractive_indices_for_light_polarised": {"across c": 2.945, "along c": 2.933}, "miller_ratio_pm_per_V": 0.105}, "ground_state": {"method": "r²SCAN", "program": "dft", "energy_above_hull_meV_per_atom": 0, "magnetic_order": "none"}, "notes_on_the_results": {"notes": ["The k-points, the basis and the real-space grids leave an error of up to about 7% of the largest entry of χ⁽²⁾. That is the program's own bound, whose part from the k-points was 2 to 25 times the true error in our tests."]}, "run_times": {"this_property": ["r²SCAN DFPT Raman tensors and χ⁽²⁾ with their ground state (8 atoms, 4×4×4 k-mesh, 8×8×8 k-mesh for the field's response in a reduced basis): 11 min on 16 vCPUs (AMD EPYC)."]}}